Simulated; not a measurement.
{"formula": "PdTe2Se4I2", "space_group": "P-1", "property": "orbital make-up of the electronic states", "method": {"name": "r²SCAN+rVV10, with Löwdin's projections of the states", "program": "our DFT code", "known_error": "In our tests on 61 crystals, our DFT code and VASP agreed within 0.05 eV on a centre and 1 point on a share nine times in ten, but another choice of orbitals often changes a share by 10 to 60% of itself, and typically moves a centre by 0.1 eV, or by 0.3 for an early metal's d and 0.7 for a metal's p."}, "notes": ["Our DFT code projects the states on free atoms' orbitals, made orthogonal by Löwdin's method, and our own script averages over energy, so counts and shares are approximate.", "A shell's centre is the mean energy of the middle 80% of its filled states, over all its element's atoms, and its marks are the means around their 10% and 90% points. Its count includes its share of the bonds, so a formally empty shell has one too.", "The shares of the highest filled and the lowest empty state are means over any states that are degenerate with them. Those within 0.3 eV can differ, since a flatter band nearby can outweigh that state.", "The rest of the states lies in shells that aren't named, such as most elements' outer s, or in no orbital, as between the atoms. Most metals' empty p shells aren't projected on, so their neighbours' counts and shares take in part of that weight.", "These states are calculated without spin–orbit coupling, which would split I 5p, Se 4p and Te 5p.", "The remaining notes are on the crystal's structure and ground state.", "Without spin–orbit coupling, a narrow gap in r²SCAN+rVV10 of a compound of Sb, Te, Hg or Tl can be too wide as well as too narrow."], "caution": "The crystal's structure or ground state is in some doubt; see the notes after the results.", "structure": {"cell": {"a": 4.576, "b": 7.963, "c": 8.562, "alpha": 65.32, "beta": 87.27, "gamma": 80.73}, "sites": [["Pd", "1a", 0, 0, 0], ["Te", "2i", 0.1846, 0.7291, 0.2883], ["Se", "2i", 0.0569, 0.5209, 0.7544], ["Se", "2i", 0.1602, 0.2129, 0.4865], ["I", "2i", 0.4126, 0.8294, 0.8668]], "relaxed_in": "r²SCAN+rVV10", "starting_structure": "a calculated one, made by putting other elements into a structure from the Materials Project or the Crystallography Open Database and relaxing it with the learned potential PET-OMat"}, "values": {"filled_shells": {"Pd 4d": {"electrons_per_atom": 9.2, "centre_eV": -2.45, "lower_mark_eV": -4.4, "upper_mark_eV": -0.8}, "Te 5s": {"electrons_per_atom": 1.9, "centre_eV": -11.36, "lower_mark_eV": -14.2, "upper_mark_eV": -6.0}, "Te 5p": {"electrons_per_atom": 3.6, "centre_eV": -3.49, "lower_mark_eV": null, "upper_mark_eV": -0.9}, "Se 4p": {"electrons_per_atom": 4.1, "centre_eV": -2.91, "lower_mark_eV": null, "upper_mark_eV": -0.6}, "I 5p": {"electrons_per_atom": 5.3, "centre_eV": -2.0, "lower_mark_eV": -4.3, "upper_mark_eV": -0.5}}, "shares_within_0.3_eV_of_the_valence_band_top_percent": {"Se 4p": 43, "I 5p": 28, "Pd 4d": 14, "Te 5p": 11, "Te 5s": 1, "the rest": 3}, "shares_within_0.3_eV_of_the_conduction_band_bottom_percent": {"Te 5p": 32, "Pd 4d": 22, "I 5p": 22, "Se 4p": 16, "Te 5s": 2, "the rest": 6}, "shares_of_the_highest_filled_state_percent": {"Se 4p": 62, "I 5p": 14, "Te 5p": 13, "Pd 4d": 7, "Te 5s": 1, "the rest": 3}, "shares_of_the_lowest_empty_state_percent": {"Te 5p": 34, "Pd 4d": 22, "I 5p": 19, "Se 4p": 14, "Te 5s": 2, "the rest": 8}}, "ground_state": {"method": "r²SCAN+rVV10", "program": "our DFT code", "energy_above_hull_meV_per_atom": 23, "magnetic_order": "none"}, "notes_on_the_results": {"notes": ["Part of Te 5p lies far down, among the s bands, which pull its lower mark down to −7.1 eV, so that isn't given as a value.", "Part of Se 4p lies far down, among the s bands, which pull its lower mark down to −6.6 eV, so that isn't given as a value.", "Energies are from the valence-band top, and states are counted down to −12 eV, or −17 for Te 5s, Te 5p, Se 4p and I 5p. A shell may have gaps between its marks, so its centre is a mean and needn't be a level. Weight in a distant band can pull a mark far out, and the centre too.", "The remaining notes are on the crystal's structure and ground state.", "The crystal's relaxation moved far from the starting structure."]}, "run_times": {"this_property": ["Our DFT code, r²SCAN+rVV10 single point with density of states (9 atoms, 96 k-points, 672-point k-mesh for the density of states): 35 s on 16 vCPUs (AMD EPYC)."]}}